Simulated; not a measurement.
{"defect": "interstitial O", "place": "0.2 Å into the amorphous Al₂O₃ from interface 2, amorphous ZrO₂ over amorphous Al₂O₃", "stack": "amorphous ZrO₂ on amorphous Al₂O₃", "series": ["interstitial O in a stack of amorphous ZrO₂ on amorphous Al₂O₃, by its depth at interface 2, amorphous ZrO₂ over amorphous Al₂O₃"], "model": "The clean cell has 250 atoms and is 11.0 × 11.0 Å in the plane. It repeats 12 Å of amorphous ZrO₂ and 11 Å of amorphous Al₂O₃, with no vacuum. The periodic stack has 12 Å of amorphous ZrO₂ and 11 Å of amorphous Al₂O₃, with two abrupt interfaces and no hydrogen. Both glasses were melted and quenched together, with walls to keep their cations from mixing, on the learned potential NEP89, and then annealed on the learned potential PET-MAD, while a restraint kept the layers from polarising along the normal. This one was chosen from 8 that r²SCAN relaxed, by their energies, gaps, built-in fields and odd coordinations. It was made with Hf, of which Zr then replaced all. r²SCAN aged it by keeping whichever of 294 local disturbances lowered it, and relaxed its atoms and its period at a fixed area. The glass rearranged a little on that replacement, with atoms moving by up to 1.3 Å. It is one model of many possible local structures.", "method": "Plane-wave PAW DFT in our DFT code, with waves that fade out about a cutoff of 510 eV and end at 561, the one k-point (¼, ¼, ¼) and 0.01 eV of Gaussian smearing. The meta-GGA r²SCAN and the screened hybrid HSE06 each relaxed all the atoms, at a fixed lattice. The learned potential PET-MAD, which knows no charge, relaxed 166 starts near this site and proposed 32 forms. Rough neutral single points, and then the relaxed states' orbitals, suggested which charges could be stable with the Fermi level between about 0.0 and 5.8 eV on HSE06's scale below. No charge past ±4 was tried, nor past ±2 in a cell that differs from the clean one only by an O atom or an added H. r²SCAN relaxed the likeliest forms, and some that were built by rule, with the charge +2, +1, 0, −1 or −2. In each charge that it held, it also relaxed any new form among the lowest two that another learned potential found from those forms and 32 or more distortions. That search had two rounds, whose starts and forms are counted together, repeats included. The second had more and other distortions, and handed up to twice as many forms to r²SCAN. HSE06 relaxed the lowest of them and further starts, with the charge 0, −1 or −2. Each charge's lowest state was then solved again, in every functional, with a free spin and a search for lower electronic states. A charge counts only if it stays at the defect. Its periodic images are removed by this study's own solution of Komsa and Pasquarello's model, with a Gaussian charge and a fitted dipole between layers of calculated permittivity, lined up at the far atoms. As a check, HSE06 relaxed each state again in a cell of twice the area, without that search. A layer's band edges are calculated apart, in the same functional on a k-mesh, and lined up by the potential at its inner atoms. They are the bulk material's, and lack a thin layer's confinement, though a monolayer's are those of the lone sheet. A crystal's have r²SCAN's shift from spin–orbit coupling, which nothing else has, and a glass's lie in the tails of its bands. No energy has vibrations or temperature.", "known_errors": "Against 10 measured levels of dangling bonds at Si and SiC under SiO₂, HSE06 was 0.58 eV off on average (28% of the gap). That failed our check, as it did no better between like cases than predicting no change. On Si its +1/0 levels were on average 0.31 eV too low (28%), and its 0/−1 levels 0.13 eV too high (12%). On SiC those of a C adatom over a second-layer C, which may not be the measured centre, were 2.01 eV too high (62%). Against 46 measured levels of main-group defects in bulk crystals, placed in the middle of such stacks' channels, HSE06 gave a value for 43, and was 0.13 eV off on average (7% of the gap). That missed our marks, but beat predicting no change between like cases. Against 24 measured levels of transition metals placed likewise, HSE06 was 0.18 eV off on average (13% of the gap). That passed our check. Against 9 measured levels in insulators, which are less surely assigned, HSE06 gave a value for 7, and was 0.54 eV off on average (8% of the insulator's calculated gap), mostly too low. That missed our marks, but beat predicting no change between like cases. Against 36 measured valence offsets at insulators, HSE06 was 0.73 eV off on average (36% of their size), mostly too low. That missed our marks, but beat predicting no change between like cases. HSE06's isotropic hyperfine couplings were a median of 22% from 9 measured ones. That missed our marks, but beat predicting no change between like cases. A 4×4 k-mesh moved r²SCAN's formation energies of seven defects by up to 0.03 eV (about 1%) in a stack on Si that is 12 Å wide, and a Si vacancy's by 0.18 eV (about 5%) in one of 11 Å. The search for forms had one round unless the method says two, and it can miss a lower one, above all in a glass. After one round, a harder search put some charge over 0.1 eV lower in r²SCAN in 18 of 70 random defects, by 0.55 eV on average (19% of those formation energies) and up to 1.3. After two, a third round did so in 8 of 50 others, by 0.47 eV on average (23% of those formation energies) and up to 1.0. A state with fewer than two unpaired electrons had our DFT code's light search for lower electronic states, and its standard one lowered none of 180 such states. In 139 defects, VASP's r²SCAN levels on the same structures differed by 0.02 eV on average (0.8% of the first layer's HSE06 gap).", "notes": ["In HSE06's charge −2 the added atom has displaced one of the stack's own, which leaves O113 as the interstitial. ", "A cell of twice the area moves HSE06's energy of charge −2 by +0.25 eV, so the values aren't converged to better than that.", "In charge −2 it lies 1.9 Å into the amorphous ZrO₂ from interface 2, amorphous ZrO₂ over amorphous Al₂O₃.", "In HSE06 the valence band of amorphous Al₂O₃ reaches into the gap of amorphous ZrO₂, to 0.39 eV, so a level or a Fermi level under that lies in that band.", "In the cell of twice the area, the stack rearranged far from the defect in charge −1, so that gives no check."], "conventions": "Edges, levels and orbitals count from each functional's own valence edge of amorphous ZrO₂, where that layer comes nearest to the defect. A formation energy has the Fermi level there, and exchanges atoms with O₂ molecules. Atoms keep their numbers in the clean stack. The near atoms' places count from the defect's centre, with z across the layers. Each is at its periodic image nearest that, so a bond may cross the cell's edge. An IAO charge is an atom's charge in our DFT code's intrinsic atomic orbitals. A distortion includes any shift of whole layers against each other, which so small a cell can exaggerate.", "band_edges_eV": {"HSE06": {"amorphous ZrO₂": {"valence": 0.0, "conduction": 5.06}, "amorphous Al₂O₃": {"valence": 0.39, "conduction": 5.83}}, "HISS": {"amorphous ZrO₂": {"valence": 0.0, "conduction": 5.85}, "amorphous Al₂O₃": {"valence": 0.31, "conduction": 6.82}}, "TASK": {"amorphous ZrO₂": {"valence": 0.0, "conduction": 4.67}, "amorphous Al₂O₃": {"valence": 0.49, "conduction": 6.61}}, "r²SCAN": {"amorphous ZrO₂": {"valence": 0.0, "conduction": 3.99}, "amorphous Al₂O₃": {"valence": 0.53, "conduction": 4.91}}}, "lowest held charges as the Fermi level rises through the gap of amorphous ZrO₂": {"HSE06": ["0", "−2"], "HISS": ["0", "−2"], "TASK": ["0", "−2"], "r²SCAN": ["0", "−2"]}, "charge_transition_levels": [{"charges": "0/−1", "eV": {"HSE06": 2.42, "HISS": 3.01, "TASK": 1.5, "r²SCAN": 1.44}, "against amorphous ZrO₂": {"in the gap": ["HSE06", "HISS", "TASK", "r²SCAN"]}, "in_HSE06": {"both_charges_can_be_the_lowest": false, "note": "The two charges differ in their bonds, so the distortion and any relaxation energy include that rebonding, which may have a barrier.", "from the edges of amorphous ZrO₂, eV": {"over_valence": 2.42, "under_conduction": 2.64}, "from the edges of amorphous Al₂O₃, eV": {"over_valence": 2.03, "under_conduction": 3.41}}}, {"charges": "0/−2", "eV": {"HSE06": 2.01, "HISS": 2.51, "TASK": 1.3, "r²SCAN": 1.24}, "against amorphous ZrO₂": {"in the gap": ["HSE06", "HISS", "TASK", "r²SCAN"]}, "in_HSE06": {"both_charges_can_be_the_lowest": true, "mass_weighted_distortion_angstrom_root_u": 15.8, "note": "The two charges differ in their bonds, so the distortion and any relaxation energy include that rebonding, which may have a barrier.", "from the edges of amorphous ZrO₂, eV": {"over_valence": 2.01, "under_conduction": 3.05}, "from the edges of amorphous Al₂O₃, eV": {"over_valence": 1.62, "under_conduction": 3.82}, "eV in a cell of twice the area": 2.13}}, {"charges": "−1/−2", "eV": {"HSE06": 1.6, "HISS": 2.01, "TASK": 1.11, "r²SCAN": 1.05}, "against amorphous ZrO₂": {"in the gap": ["HSE06", "HISS", "TASK", "r²SCAN"]}, "in_HSE06": {"both_charges_can_be_the_lowest": false, "note": "The two charges differ in their bonds, so the distortion and any relaxation energy include that rebonding, which may have a barrier.", "from the edges of amorphous ZrO₂, eV": {"over_valence": 1.6, "under_conduction": 3.47}, "from the edges of amorphous Al₂O₃, eV": {"over_valence": 1.21, "under_conduction": 4.23}, "at the fixed atoms of charge −1": {"vertical_level_eV": 3.78, "relaxation_energy_eV": 2.18}, "at the fixed atoms of charge −2": {"vertical_level_eV": 0.21, "relaxation_energy_eV": 1.39}}}], "U = E(q+1) + E(q−1) − 2E(q), in eV, by q": {"−1": {"HSE06": -0.82, "HISS": -0.99, "TASK": -0.39, "r²SCAN": -0.38}}, "charge_states": [{"charge": "0", "formation_energy_eV": {"HSE06": 0.74, "HISS": 0.7, "r²SCAN": 0.61}, "in_HSE06": {"net_spin_moment_mu_B": 0, "atoms": [{"atom": "O251", "bonds_angstrom": {"O113": 1.443, "Al122": 2.032, "Zr18": 2.198, "Zr34": 2.758}, "bond_angles_degrees": [73.6, 90.0, 97.0, 116.8, 117.3, 125.1], "iao_charge": -0.42}, {"atom": "Zr28", "bonds_angstrom": {"O222": 1.98, "O57": 2.008, "O58": 2.051, "O89": 2.065, "O79": 2.097, "O90": 2.528}, "iao_charge": 1.6, "iao_charge_in_the_clean_stack": 1.62}, {"atom": "O184", "bonds_angstrom": {"Zr37": 2.039, "Zr36": 2.106, "Zr3": 2.143}, "bond_angles_degrees": [93.6, 109.1, 134.7], "iao_charge": -0.76, "iao_charge_in_the_clean_stack": -0.79}, {"atom": "Zr36", "bonds_angstrom": {"O47": 2.037, "O51": 2.06, "O89": 2.07, "O184": 2.106, "O175": 2.114, "O75": 2.284}, "iao_charge": 1.61, "iao_charge_in_the_clean_stack": 1.62}, {"atom": "O237", "bonds_angstrom": {"Zr29": 2.14, "Zr14": 2.256, "Zr9": 2.282}, "bond_angles_degrees": [98.5, 102.5, 137.4], "iao_charge": -0.89, "iao_charge_in_the_clean_stack": -0.89}, {"atom": "Zr38", "bonds_angstrom": {"O202": 2.006, "O214": 2.047, "O219": 2.079, "O86": 2.142, "O189": 2.242, "O120": 2.319}, "iao_charge": 1.65, "iao_charge_in_the_clean_stack": 1.65}, {"atom": "O46", "bonds_angstrom": {"Zr18": 2.059, "Zr3": 2.067, "Zr25": 2.129}, "bond_angles_degrees": [100.7, 109.2, 149.7], "iao_charge": -0.77, "iao_charge_in_the_clean_stack": -0.79}, {"atom": "O86", "bonds_angstrom": {"Zr25": 2.095, "Zr38": 2.142, "Zr3": 2.31, "Zr37": 2.522}, "bond_angles_degrees": [89.6, 94.3, 96.2, 97.7, 111.1, 150.4], "iao_charge": -0.81, "iao_charge_in_the_clean_stack": -0.86}], "new_bonds_angstrom": {"Zr9–O237": 2.28, "Zr18–O251": 2.2, "Zr34–O251": 2.76, "O113–O251": 1.44, "O115–Al168": 2.15, "Al122–O251": 2.03}, "broken_bonds_angstrom": {"Zr28–O184": 2.98, "Zr36–O237": 3.05, "Zr38–O46": 3.03, "O86–Al161": 2.81}, "largest_move_of_a_host_atom_angstrom": {"within 5 Å": 0.47, "beyond": 0.64}, "included_correction_for_periodic_images_eV": 0.0, "near_atoms_angstrom": {"O251": [0.0, 0.0, 0.0], "O113": [0.53, -1.11, 0.76], "Al122": [0.85, 0.36, -1.81], "Zr18": [1.64, 0.81, 1.22], "O68": [-0.7, 1.17, -2.01], "O204": [2.14, 1.04, -0.8], "O193": [-0.02, 1.66, 2.13], "O236": [-2.01, -0.56, 1.7], "O71": [0.99, -1.38, -2.09], "Zr34": [-1.78, 1.68, 1.28], "O173": [-1.95, -1.35, -1.5], "Al121": [1.39, -2.59, 0.01], "Al161": [-2.73, -1.18, 0.15], "O189": [-3.1, 0.62, -0.31], "O230": [-1.17, 3.0, -0.17], "Al135": [-2.4, 0.69, -2.04], "Al129": [-0.58, -2.24, -2.28], "O46": [3.39, -0.27, 1.28], "Zr37": [-3.34, -0.41, 3.49], "O79": [-2.39, -2.21, 3.63], "O120": [4.8, -0.18, -0.99], "O214": [-3.93, 2.9, 0.69], "Zr25": [4.69, -1.72, 0.43], "Zr38": [-5.1, 1.23, 0.48], "Zr3": [4.3, 0.02, 3.12], "O86": [-5.04, -0.57, 1.63], "O202": [4.8, 2.67, -0.38], "O75": [3.09, -1.28, 4.48], "O219": [5.25, 1.74, 2.39], "O184": [-5.16, -1.08, 4.12], "O175": [4.55, 0.8, 5.07], "O57": [-1.8, -4.48, 4.95], "Zr28": [-3.53, -3.47, 4.86], "O222": [-4.66, -3.96, 3.3], "O90": [-2.1, -2.45, 6.67], "Zr36": [4.82, -1.1, 5.96], "Zr9": [1.55, 1.3, 7.83], "O89": [-4.6, -2.4, 6.26], "O51": [3.95, -2.83, 6.65], "O237": [2.64, -0.69, 8.06], "Zr14": [2.18, -2.88, 7.76], "O58": [-4.52, -4.95, 5.87], "O47": [-5.25, -0.23, 7.55], "Zr29": [3.07, -0.74, 10.15]}}, "change of HSE06's formation energy in a cell of twice the area, eV": 0.01, "higher_forms_without_the_electronic_search": {"r²SCAN": [{"eV_higher": 0.08, "net_spin_moment_mu_B": 0, "new_bonds_angstrom": {"Zr18–O251": 2.22, "Zr34–O251": 2.64, "O71–Al121": 2.27, "O113–O251": 1.48, "Al122–O251": 2.0}}, {"eV_higher": 0.48, "net_spin_moment_mu_B": 0, "new_bonds_angstrom": {"Zr18–O251": 2.13, "Zr34–O251": 2.09, "O193–O251": 1.48}}, {"eV_higher": 0.57, "net_spin_moment_mu_B": 0, "new_bonds_angstrom": {"Zr6–O92": 2.44, "Zr18–O251": 2.03, "Zr19–O234": 2.51, "Zr20–O113": 2.15, "Zr37–O219": 2.44, "O61–O113": 1.48, "O71–Al121": 1.99, "Al121–O251": 1.77, "Al122–O251": 1.93}, "broken_bonds_angstrom": {"Zr6–O234": 3.09, "Zr11–O113": 3.08, "O113–Al121": 2.76}}, {"eV_higher": 0.76, "net_spin_moment_mu_B": 0, "new_bonds_angstrom": {"Zr18–O251": 2.67, "Zr34–O251": 2.4, "O68–O251": 1.52, "Al122–O251": 1.97}}, {"eV_higher": 1.0, "net_spin_moment_mu_B": 0, "new_bonds_angstrom": {"Zr32–O251": 2.3, "Al143–O251": 1.99, "O230–O251": 1.5}}, {"eV_higher": 1.11, "net_spin_moment_mu_B": 0, "new_bonds_angstrom": {"Zr30–O230": 2.5, "Zr32–O251": 2.3, "Zr34–O251": 2.16, "Al143–O251": 1.86, "O230–O251": 1.47}, "broken_bonds_angstrom": {"Zr7–O52": 3.01, "Zr32–O230": 2.9, "Al143–O230": 2.65}}, {"eV_higher": 1.18, "net_spin_moment_mu_B": 0, "new_bonds_angstrom": {"Zr30–O251": 2.4, "Al143–O251": 1.93, "O230–O251": 1.5}}]}}, {"charge": "−1", "formation_energy_eV": {"HSE06": 3.16, "HISS": 3.71, "r²SCAN": 2.05}, "in_HSE06": {"net_spin_moment_mu_B": 1, "atoms": [{"atom": "O251", "bonds_angstrom": {"Al122": 1.973, "Zr18": 2.15, "Zr34": 2.289}, "bond_angles_degrees": [97.2, 98.5, 143.6], "iao_charge": -0.59}, {"atom": "O113", "bonds_angstrom": {"Al121": 1.794, "Zr18": 2.164, "Zr11": 2.36}, "bond_angles_degrees": [93.7, 125.2, 135.6], "iao_charge": -0.72, "iao_charge_in_the_clean_stack": -0.84}, {"atom": "Zr28", "bonds_angstrom": {"O222": 1.972, "O57": 2.004, "O58": 2.069, "O89": 2.07, "O79": 2.087, "O90": 2.563}, "iao_charge": 1.6, "iao_charge_in_the_clean_stack": 1.62}, {"atom": "O184", "bonds_angstrom": {"Zr37": 2.047, "Zr36": 2.089, "Zr3": 2.165}, "bond_angles_degrees": [93.4, 108.6, 135.1], "iao_charge": -0.77, "iao_charge_in_the_clean_stack": -0.79}, {"atom": "Zr36", "bonds_angstrom": {"O47": 2.05, "O51": 2.065, "O89": 2.074, "O184": 2.089, "O175": 2.108, "O75": 2.25}, "iao_charge": 1.6, "iao_charge_in_the_clean_stack": 1.62}, {"atom": "O237", "bonds_angstrom": {"Zr29": 2.122, "Zr9": 2.266, "Zr14": 2.28}, "bond_angles_degrees": [98.8, 103.1, 137.7], "iao_charge": -0.89, "iao_charge_in_the_clean_stack": -0.89}, {"atom": "Zr38", "bonds_angstrom": {"O202": 2.006, "O214": 2.044, "O219": 2.085, "O86": 2.149, "O189": 2.227, "O120": 2.325}, "iao_charge": 1.65, "iao_charge_in_the_clean_stack": 1.65}, {"atom": "O46", "bonds_angstrom": {"Zr3": 2.054, "Zr18": 2.097, "Zr25": 2.116}, "bond_angles_degrees": [101.0, 110.7, 147.0], "iao_charge": -0.77, "iao_charge_in_the_clean_stack": -0.79}], "new_bonds_angstrom": {"Zr9–O237": 2.27, "Zr18–O251": 2.15, "Zr34–O251": 2.29, "O115–Al168": 2.14, "Al122–O251": 1.97}, "broken_bonds_angstrom": {"Zr28–O184": 2.97, "Zr36–O237": 3.1, "Zr38–O46": 3.03, "O86–Al161": 2.84}, "largest_move_of_a_host_atom_angstrom": {"within 5 Å": 0.6, "beyond": 0.66}, "hirshfeld_spins": {"O251": 0.53, "O113": 0.37}, "hyperfine_couplings_MHz": [{"atom": "O251", "isotope": "O-17", "isotropic": -77.6, "principal_values": [-265.1, 15.7, 16.6]}, {"atom": "O113", "isotope": "O-17", "isotropic": -91.8, "principal_values": [-225.2, -25.8, -24.5]}, {"atom": "O61", "isotope": "O-17", "isotropic": -8.2, "principal_values": [-25.1, 0.1, 0.3]}, {"atom": "O68", "isotope": "O-17", "isotropic": -5.7, "principal_values": [-18.0, 0.4, 0.4]}], "localised_orbitals": [{"eV": 3.4, "spin": "down", "filling": 0.0, "share_on_the_near_atoms": 0.91, "largest_shares": {"O251": 0.47, "O113": 0.33}}], "included_correction_for_periodic_images_eV": 0.0, "near_atoms_angstrom": {"O251": [-0.2, 0.44, -0.06], "O113": [0.61, -1.24, 0.93], "Al122": [0.75, 0.41, -1.79], "Zr18": [1.53, 0.7, 1.2], "O204": [2.12, 0.99, -0.8], "Zr34": [-1.7, 1.63, 1.2], "O71": [0.93, -1.31, -2.11], "O68": [-0.76, 1.22, -2.25], "O236": [-2.01, -0.59, 1.68], "O193": [-0.03, 1.65, 2.2], "O173": [-1.96, -1.35, -1.52], "Al161": [-2.71, -1.19, 0.13], "Al121": [1.39, -2.65, 0.14], "O189": [-3.13, 0.61, -0.35], "Al129": [-0.58, -2.23, -2.27], "O230": [-1.18, 3.0, -0.22], "Al135": [-2.44, 0.73, -2.07], "Zr11": [-0.91, -2.57, 2.14], "O46": [3.4, -0.27, 1.27], "Zr37": [-3.34, -0.41, 3.45], "O79": [-2.38, -2.21, 3.6], "O120": [4.8, -0.18, -0.99], "O214": [-3.95, 2.91, 0.67], "Zr25": [4.68, -1.72, 0.42], "Zr38": [-5.1, 1.23, 0.48], "Zr3": [4.28, 0.01, 3.1], "O86": [-5.05, -0.59, 1.63], "O202": [4.77, 2.66, -0.36], "O75": [3.12, -1.3, 4.5], "O219": [5.26, 1.73, 2.4], "O184": [-5.15, -1.1, 4.1], "O175": [4.57, 0.79, 5.06], "Zr28": [-3.51, -3.47, 4.82], "O57": [-1.79, -4.48, 4.95], "O222": [-4.66, -3.97, 3.29], "O90": [-2.07, -2.44, 6.67], "Zr36": [4.84, -1.11, 5.93], "Zr9": [1.57, 1.28, 7.83], "O89": [-4.57, -2.41, 6.25], "O51": [3.97, -2.84, 6.65], "O237": [2.64, -0.7, 8.08], "Zr14": [2.2, -2.92, 7.77], "O58": [-4.49, -4.96, 5.87], "O47": [-5.23, -0.24, 7.54], "Zr29": [3.08, -0.75, 10.16]}}, "higher_forms_without_the_electronic_search": {"r²SCAN": [{"eV_higher": 0.03, "net_spin_moment_mu_B": 1, "new_bonds_angstrom": {"Zr9–O237": 2.28, "Zr18–O251": 2.16, "Zr34–O251": 2.29, "Al122–O251": 1.97}, "broken_bonds_angstrom": {"Zr36–O237": 3.04, "Zr38–O46": 2.95, "O86–Al161": 2.79}}, {"eV_higher": 0.24, "net_spin_moment_mu_B": 1, "new_bonds_angstrom": {"Zr3–O113": 2.26, "Zr18–O251": 2.07, "Zr20–O113": 2.16, "Zr37–O219": 2.55, "O115–Al168": 2.16, "Al121–O251": 1.78, "Al122–O251": 1.97}, "broken_bonds_angstrom": {"Zr11–O113": 3.68, "O113–Al121": 2.92}}]}}, {"charge": "−2", "formation_energy_eV": {"HSE06": 4.76, "HISS": 5.72, "r²SCAN": 3.1}, "in_HSE06": {"net_spin_moment_mu_B": 0, "atoms": [{"atom": "O251", "bonds_angstrom": {"Al121": 1.776, "Al122": 1.926, "Zr18": 2.078}, "bond_angles_degrees": [100.4, 112.4, 117.1], "iao_charge": -0.88}, {"atom": "Zr11", "bonds_angstrom": {"O79": 2.061, "O49": 2.086, "O105": 2.121, "O61": 2.125, "O236": 2.193, "O92": 2.234}, "iao_charge": 1.74, "iao_charge_in_the_clean_stack": 1.76}, {"atom": "O113", "bonds_angstrom": {"Zr18": 2.003, "Zr20": 2.032, "Zr3": 2.281}, "bond_angles_degrees": [93.5, 99.6, 154.4], "iao_charge": -0.74, "iao_charge_in_the_clean_stack": -0.84}, {"atom": "Zr20", "bonds_angstrom": {"O113": 2.032, "O61": 2.042, "O229": 2.16, "O92": 2.173, "O75": 2.204, "O43": 2.25, "O199": 2.513}, "iao_charge": 1.61, "iao_charge_in_the_clean_stack": 1.6}, {"atom": "O194", "bonds_angstrom": {"Zr6": 2.044, "Zr14": 2.092, "Zr5": 2.102}, "bond_angles_degrees": [96.0, 125.7, 136.0], "iao_charge": -0.76, "iao_charge_in_the_clean_stack": -0.8}, {"atom": "Al121", "bonds_angstrom": {"O251": 1.776, "O180": 1.794, "O227": 1.819, "O61": 1.826}, "bond_angles_degrees": [92.5, 104.1, 104.9, 111.5, 119.3, 120.4], "iao_charge": 1.26, "iao_charge_in_the_clean_stack": 1.24}], "new_bonds_angstrom": {"Zr3–O113": 2.28, "Zr18–O251": 2.08, "Zr20–O113": 2.03, "Zr37–O219": 2.55, "O115–Al168": 2.13, "Al121–O251": 1.78, "Al122–O251": 1.93}, "broken_bonds_angstrom": {"Zr11–O113": 3.76, "Zr20–O194": 3.05, "O113–Al121": 2.65}, "largest_move_of_a_host_atom_angstrom": {"within 5 Å": 2.09, "beyond": 0.7}, "included_correction_for_periodic_images_eV": 0.09, "near_atoms_angstrom": {"O251": [0.76, -0.68, 0.05], "Al122": [0.95, 0.19, -1.65], "O68": [-0.62, 1.05, -1.73], "Zr18": [1.81, 0.63, 1.27], "O236": [-1.83, -0.55, 1.58], "O193": [0.09, 1.54, 1.99], "O204": [2.18, 1.11, -0.74], "Zr34": [-1.72, 1.63, 1.29], "Al121": [1.3, -2.37, 0.01], "O173": [-1.99, -1.36, -1.47], "O71": [0.99, -1.49, -2.28], "Al135": [-2.33, 0.57, -1.97], "Al161": [-3.01, -1.14, 0.29], "O189": [-3.15, 0.65, -0.31], "O230": [-1.2, 3.02, -0.13], "Al129": [-0.63, -2.25, -2.29], "O113": [2.3, -1.12, 2.12], "O180": [-0.01, -3.24, -0.86], "O61": [0.79, -3.07, 1.63], "Zr11": [-1.18, -2.54, 2.23], "O49": [-2.63, -2.87, 0.77], "O92": [0.18, -1.6, 3.74], "O227": [3.04, -2.77, -0.36], "Zr20": [1.96, -2.76, 3.27], "O79": [-2.61, -2.02, 3.61], "Zr5": [1.08, -0.3, 5.08], "Zr3": [4.09, -0.24, 3.23], "O105": [-1.41, -4.65, 2.21], "O199": [4.26, -2.43, 2.3], "O75": [2.96, -1.34, 4.63], "O43": [0.64, -4.22, 4.36], "O194": [1.1, -2.12, 6.13], "O229": [3.13, -4.53, 3.64], "Zr6": [-0.44, -3.47, 6.2], "Zr14": [2.16, -2.91, 7.75]}}, "change of HSE06's formation energy in a cell of twice the area, eV": 0.25, "higher_forms_without_the_electronic_search": {"r²SCAN": [{"eV_higher": 0.1, "net_spin_moment_mu_B": 0, "new_bonds_angstrom": {"Zr9–O237": 2.29, "Zr18–O251": 2.07, "Zr20–O113": 2.58, "Zr34–O251": 2.12, "O115–Al168": 2.13, "Al122–O251": 1.9}, "broken_bonds_angstrom": {"Zr11–O113": 3.27, "Zr20–O194": 3.0, "Zr28–O184": 2.92, "Zr34–O214": 2.86, "Zr36–O237": 3.01}}, {"eV_higher": 0.17, "net_spin_moment_mu_B": 0, "new_bonds_angstrom": {"Zr9–O237": 2.26, "Zr18–O251": 2.07, "Zr34–O251": 2.11, "O115–Al168": 2.15, "Al122–O251": 1.89}, "broken_bonds_angstrom": {"Zr36–O237": 3.09, "O86–Al161": 2.74}}, {"eV_higher": 0.98, "net_spin_moment_mu_B": 0, "new_bonds_angstrom": {"Zr9–O237": 2.29, "Zr30–O251": 2.24, "O109–Al170": 1.91, "O115–Al168": 2.08, "Al142–O251": 1.88, "Al143–O251": 1.91, "Al167–O177": 1.85}, "broken_bonds_angstrom": {"Zr7–O109": 3.27, "Zr36–O237": 3.0, "O91–Al167": 2.49}}]}}], "to_add_to_HSE06's_formation_energies_eV": {"with O from amorphous Al₂O₃ that is in equilibrium with the element Al": 5.0}, "charges_tried_and_not_held": {"r²SCAN": {"+2": "the charge or a change of bonds went elsewhere in the stack"}}, "agreement_of_the_functionals": {"formation_energies_of_one_sign": "3 of 3"}, "run_times": ["r²SCAN relaxation in our DFT code, 38 runs (250 to 251 atoms): 46 to 1,557 s each on 16 vCPUs (AMD EPYC, AMD EPYC 9755, Intel Xeon).", "search of the defect's forms with the learned potential PET-MAD, 2 runs (251 atoms): 1,016 to 1,410 s each on 16 vCPUs (AMD EPYC, Intel Xeon).", "r²SCAN single point with a search for lower states in our DFT code, 4 runs (250 to 251 atoms): 138 to 529 s each on 16 vCPUs (AMD EPYC, Intel Xeon).", "r²SCAN rough single points on the proposed forms in our DFT code, 8 runs (251 atoms): 98 to 430 s each on 16 vCPUs (AMD EPYC, Intel Xeon, Intel Xeon 6975P-C).", "relaxations with a learned potential, and not DFT, 7 runs (251 atoms): 11 to 26 s each on one shared H100.", "HSE06 relaxation in our DFT code, 5 runs (250 to 251 atoms): 357 to 1,373 s each on 16 vCPUs (AMD EPYC, AMD EPYC 9755, Intel Xeon 6975P-C).", "HSE06 single point with a search for lower states in our DFT code, 6 runs (250 to 251 atoms): 529 to 1,876 s each on 32 vCPUs (AMD EPYC, Intel Xeon).", "HISS single point with a search for lower states in our DFT code, 4 runs (250 to 251 atoms): 638 to 2,510 s each on 32 vCPUs (AMD EPYC, Intel Xeon).", "TASK single point with a search for lower states in our DFT code, 4 runs (250 to 251 atoms): 159 to 638 s each on 16 vCPUs (AMD EPYC, Intel Xeon).", "HSE06 relaxation in our DFT code, 4 runs (500 to 501 atoms): 23 to 109 s each on one H100."]}